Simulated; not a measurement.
{"formula": "Ba4Bi2O9", "space_group": "P-1", "property": "lattice thermal conductivity", "of": {"temperature_K": 300}, "method": {"name": "the phonons' Boltzmann equation by relaxation times, with three-phonon and isotope scattering, and wave-like tunnelling between branches, on forces from r²SCAN", "program": "The DFT code and phono3py 4.13, with our own scripts for the force constants", "known_error": "In our tests near 300 K, some in PBEsol, crystals that were too anharmonic for this method or had imaginary modes came out at 0.3 to 4 times the measured value."}, "notes": ["The crystal is taken as perfectly ordered, and any mixing of its elements on one kind of site, as in a solid solution, would usually lower the conductivity, and greatly if their masses differ widely.", "An element's sites are numbered in the order in which the structure lists them.", "Wavevectors q are in the reciprocal axes of the conventional cell.", "The vibrations are calculated without spin–orbit coupling, which can shift them with such heavy atoms.", "The remaining notes are on the crystal's structure and ground state.", "The gap in r²SCAN is typically 20 to 30% too narrow, by our tests."], "caution": "Some of these results are doubtful; see the notes after them.", "structure": {"cell": {"a": 6.242, "b": 8.797, "c": 11.012, "alpha": 113.94, "beta": 105.86, "gamma": 90.93}, "sites": [["Ba", "2i", 0.151, 0.3879, 0.3097], ["Ba", "2i", 0.1507, 0.9104, 0.3111], ["Ba", "2i", 0.3263, 0.3265, 0.6594], ["Ba", "2i", 0.4948, 0.7435, 0.9952], ["Bi", "1a", 0, 0, 0], ["Bi", "1c", 0, 0.5, 0], ["Bi", "2i", 0.3484, 0.8445, 0.6771], ["O", "2i", 0.0547, 0.7604, 1.0048], ["O", "2i", 0.0675, 0.8115, 0.5141], ["O", "2i", 0.1261, 0.9347, 0.8263], ["O", "2i", 0.2238, 0.425, 0.8883], ["O", "2i", 0.2553, 0.5732, 0.1871], ["O", "2i", 0.2858, 0.6229, 0.687], ["O", "2i", 0.3267, 0.112, 0.1364], ["O", "2i", 0.4318, 0.2324, 0.4375], ["O", "2i", 0.4349, 0.0906, 0.7291]], "relaxed_in": "r²SCAN", "starting_structure": "a guess, made by putting other elements into another crystal's structure, and relaxing or resizing it with learned potentials"}, "values": {"conductivity_W_per_m_K": null}, "ground_state": {"method": "r²SCAN", "program": "dft", "energy_above_hull_meV_per_atom": 0, "magnetic_order": "none"}, "notes_on_the_results": {"notes": ["The conductivity isn't settled, since the fitted force constants give imaginary phonons, among them one of 17i cm⁻¹ at q = (1/2, 1/2, 0) (in the Brillouin zone of P-1), with 49% of its kinetic energy on Ba (23% on Ba1 and 11% on Ba2), 41% on O (19% on O2) and 10% on Bi, so the crystal may be unstable at 0 K in this method, though the error from the fit or the k-points can be as large in a soft mode.", "With the imaginary modes simply left out, phono3py gives 0.71 W/(m K) at 300 K, as a mean over directions, with principal values from 0.62 to 0.78. That is by relaxation times and tunnelling, and without four-phonon scattering. It may be far off, and counts as no value. In our test in DFT, five real crystals with modes of up to 110i cm⁻¹ came out at 0.3 to 1.9 times their measured conductivities.", "Its harmonic spectrum, by frozen waves, leaves it unsettled whether any mode is imaginary. The lowest came out at 11i cm⁻¹ at q = (1/2, 1/2, 0)."]}, "run_times": {"this_property": ["Drawing of randomly displaced supercells: 6 s on 4 vCPUs (AMD EPYC).", "r²SCAN single point, 146 runs: from 8 s (90 atoms, 3 k-points) to 2.3 min (150 atoms, 9 k-points) on 16 vCPUs, summing to 1.7 h.", "r²SCAN DFPT permittivity and Born charges with their ground state (30 atoms, 48 k-points, further k-points of its own for the field's response): 2.6 min on 16 vCPUs (Intel Xeon).", "phono3py, harmonic phonons, after a fit of force constants to given forces (30 atoms, 175 q-points): 31 min on 32 vCPUs (AMD EPYC).", "phono3py, phonon Boltzmann transport by relaxation times with three-phonon scattering, after a fit of force constants to given forces (30 atoms, 175 q-points): 22 min on 32 vCPUs (AMD EPYC).", "Together these used 55 vCPU-hours."]}}